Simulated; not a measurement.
{"material": "K on CdTe(001)", "family": "semiconductors under one contact", "design": {"semiconductor": "CdTe", "face": "(001)", "contact": "K"}, "name": "K on CdTe(001)", "semiconductor": "CdTe", "semiconductor_face": "(001)", "contact": "K", "contact_structure": "bcc", "contact_space_group": "Im-3m", "spin": "none, so any magnetic order is left out", "terminating_element": null, "segregated_element": null, "method": "Periodic cells of alternating semiconductor and contact, each with two interfaces and its own orientation of the contact, which takes the strain. The learned potential PET-MAD chose each cell's endings and arrangement. Our DFT code then relaxed all but the semiconductor's middle in r²SCAN (PAW, 480 eV). A barrier joins r²SCAN's Fermi level to the bulk's HSE06 band edges through the electrostatic potential in that middle, with spin–orbit coupling in the valence edge. It and the interface energy are means of the cell's two interfaces. The interface energy is against the bulk semiconductor and the strained contact, whose strain energy is the learned potential's, at the chemical potentials given, which are in the middle of any range that is left free, and against the pure element for any added atoms. That with no reservoir has each cell at the potentials that favour it least, of those that the two crystals allow. A relaxation has settled once its forces are under 0.12 eV/Å and the next step promises under 0.03 eV, or once they are under 0.35 eV/Å and two steps have gained under 0.03 eV.", "check_against_measurements": {"summary": "The calculated electron barriers were compared with 84 published values, for cleanly laid metals and a few silicides on 16 semiconductors, and their difference between two semiconductors under one contact was 0.42 eV off (root mean square), or 0.38 eV without two partly finished cases. Diamond, SiC, GaN and ZnO were then set aside, as their barriers had been 0.6 to 1.2 eV off in separate checks of changing the contact, and on the other eleven it was 0.30 eV off, against 0.58 eV for predicting none, with barriers that were 0.16 eV too low on average, and nearly 0.4 eV on ZnS, ZnTe and CdTe. The difference between two contacts on one III–V crystal was worse than predicting none, and so was that between two nitrides or other such compounds on Si or Ge. On Ge, counting a later comparison, six of the seven contacts that were calculated under 0.35 eV measure 0.49 to 0.60. The ordered alloys, InAs, GaSb, AlSb, AlP, BP, BAs, BeTe, CdSe, the polar faces of CdS, compound contacts on any of these but Si and Ge, hole barriers, interface energies and the effect of changing the face are unchecked.", "properties": {"electron barrier": {"bar": "missed, with an error in a change of 0.42 eV, against a bar of 0.40 and 1.50 for predicting no change, once two partly finished cases are counted", "least_change_taken_as_resolved": "0.45 eV"}}, "failed": {"a barrier's change between two contacts on one III–V crystal": "an error in a change of 0.22 eV, against a bar of 0.40 and 0.17 for predicting no change", "a barrier's change between two nitrides or other such compounds on Si or Ge": "an error in a change of 0.36 eV, against a bar of 0.40 and 0.26 for predicting no change"}}, "notes": ["every interface is clean and at 0 K; the search lets the outer 3 to 4 Å of each crystal mix, which for a reactive metal can take up most or all of the contact, as that may be only 11 Å thick", "the search is short and can miss the lowest arrangement, and the barriers have no image lowering or band bending", "the k-mesh is shifted to leave out the zone's centre, so states at a band's very edge aren't sampled; a negative barrier means that the Fermi level lies in the band, and its size is rough", "VASP supplied the band edges' small steps from the k-mesh to the true extrema, and the spin–orbit shift"], "caution": "Some of these results are doubtful; see the notes after them.", "electron_barrier_eV": 0.6, "hole_barrier_eV": 0.64, "hse06_band_gap_eV": 1.24, "interface_energy_J_per_m2": -1.96, "interface_energy_with_no_reservoir_J_per_m2": -1.62, "values_are": "means over the cells", "cells_without_a_result": 0, "barrier_standard_error_eV": 0.14, "barrier_standard_error_is": "from the 0.14 eV by which such a contact's cells usually scatter", "chemical_potentials_against_the_elements_eV": {"Cd": -0.57, "Te": -0.57, "K": 0.0}, "cells": [{"contact_face": "(100)", "contact_strains_percent": [-2.9, -2.9], "area_angstrom2": 107.6, "formula": "Cd35K21Te43", "electron_barrier_eV": 0.6, "hole_barrier_eV": 0.64, "interface_energy_J_per_m2": -1.96, "rough_electron_barriers_at_the_semiconductors_upper_and_lower_faces_from_the_field_in_its_middle_eV": [0.71, 0.5], "k_mesh": [4, 4, 1], "largest_force_eV_per_angstrom": 0.063, "relaxation_settled": true, "thickest_mixed_layer_angstrom": 6.9, "contact_atoms": 21, "contact_atoms_over_3.6_angstrom_from_the_semiconductors": 0, "structure_from_the_learned_potential": {"lattice_angstrom": [[4.639, 9.278, 0.0], [-9.278, 4.639, 0.0], [-2.584, 2.857, 34.58]], "species": ["Te", "Te", "Te", "Cd", "K", "K", "K", "K", "K", "Te", "Te", "Te", "Te", "K", "Cd", "K", "Cd", "Cd", "K", "Cd", "Te", "Te", "Te", "Te", "Te", "Cd", "Cd", "Cd", "Cd", "Cd", "Te", "Te", "Te", "Te", "Te", "Cd", "Cd", "Cd", "Cd", "Cd", "Te", "Te", "Te", "Te", "Te", "Cd", "Cd", "Cd", "Cd", "Cd", "Te", "Te", "Te", "Te", "Te", "Cd", "Cd", "Cd", "Cd", "Cd", "Te", "Te", "Te", "Te", "Te", "Cd", "Cd", "Cd", "Cd", "Cd", "Te", "Te", "Te", "Te", "Te", "K", "Cd", "Cd", "K", "K", "Cd", "Cd", "Te", "K", "Te", "Te", "K", "K", "K", "K", "K", "Te", "Te", "Cd", "Te", "K", "K", "K", "K"], "cartesian_positions_angstrom": [[0.299, 6.341, -15.595], [-5.918, 3.412, -16.671], [2.939, 10.227, -16.248], [-4.749, 12.412, -14.998], [-0.841, 3.244, -13.57], [0.085, 11.146, -13.806], [-0.16, 6.855, -12.333], [-3.365, 8.184, -15.016], [2.462, 0.902, -14.114], [-3.672, 5.246, -12.745], [2.194, 3.629, -11.792], [-2.314, 9.587, -11.822], [2.281, 9.658, -11.581], [-5.336, 11.213, -11.778], [-4.234, 7.578, -11.17], [-2.533, 4.379, -9.575], [-0.136, 9.478, -9.977], [1.129, 4.479, -9.415], [-6.591, 4.752, -9.869], [3.688, 9.381, -9.239], [0.054, 6.914, -8.431], [0.015, 2.359, -7.906], [-4.702, 11.535, -8.365], [-0.138, 11.59, -8.158], [-4.515, 7.046, -8.323], [2.362, 6.96, -6.567], [-2.561, 2.313, -6.435], [-2.282, 6.969, -6.584], [-2.475, 11.589, -6.544], [-6.67, 6.956, -6.492], [2.32, 9.278, -4.92], [-2.32, 4.639, -4.92], [-2.32, 9.278, -4.92], [-6.959, 4.639, -4.92], [-6.959, 9.278, -4.92], [-4.639, 9.278, -3.28], [0.0, 0.0, -3.28], [0.0, 4.639, -3.28], [0.0, 9.278, -3.28], [-4.639, 4.639, -3.28], [-4.639, 11.598, -1.64], [0.0, 2.32, -1.64], [0.0, 6.959, -1.64], [0.0, 11.598, -1.64], [-4.639, 6.959, -1.64], [-2.32, 6.959, 0.0], [-2.32, 11.598, 0.0], [-6.959, 6.959, 0.0], [2.32, 6.959, 0.0], [-2.32, 2.32, 0.0], [-2.32, 9.278, 1.64], [-6.959, 4.639, 1.64], [-6.959, 9.278, 1.64], [2.32, 9.278, 1.64], [-2.32, 4.639, 1.64], [0.0, 4.639, 3.28], [0.0, 9.278, 3.28], [-4.639, 4.639, 3.28], [-4.639, 9.278, 3.28], [0.0, 0.0, 3.28], [0.0, 6.959, 4.92], [0.0, 11.598, 4.92], [-4.639, 6.959, 4.92], [-4.639, 11.598, 4.92], [0.0, 2.32, 4.92], [-6.993, 6.935, 6.536], [2.314, 6.959, 6.561], [-2.31, 2.437, 6.574], [-2.263, 6.8, 6.567], [-2.304, 11.553, 6.512], [1.995, 9.326, 8.064], [-6.976, 4.593, 8.182], [-2.258, 9.249, 8.269], [-2.163, 4.591, 8.422], [2.24, 4.626, 8.37], [-4.606, 6.753, 9.164], [-4.585, 10.502, 9.121], [-0.264, 0.602, 9.407], [-0.069, 11.496, 9.897], [0.222, 7.179, 10.265], [-0.182, 3.229, 10.296], [-7.236, 5.493, 11.38], [-4.91, 12.229, 11.258], [-6.205, 9.085, 11.957], [-0.197, 4.483, 12.928], [-0.031, 9.361, 12.96], [-2.473, 7.106, 13.95], [-2.457, 11.539, 13.465], [2.027, 6.982, 14.373], [-1.56, 1.232, 12.934], [-7.146, 6.953, 14.744], [-4.775, 9.455, 15.055], [-4.833, 4.407, 15.588], [-0.423, 7.016, 18.993], [-1.3, 0.092, 16.881], [-1.426, 3.83, 16.304], [-4.864, 7.342, 17.678], [-0.035, 10.102, 16.399], [-3.066, 12.022, 17.085]]}, "structure_relaxed_in_r2scan": {"lattice_angstrom": [[4.639, 9.278, 0.0], [-9.278, 4.639, 0.0], [-0.912, 3.224, 35.137]], "species": ["Te", "Te", "Te", "Cd", "K", "K", "K", "K", "K", "Te", "Te", "Te", "Te", "K", "Cd", "K", "Cd", "Cd", "K", "Cd", "Te", "Te", "Te", "Te", "Te", "Cd", "Cd", "Cd", "Cd", "Cd", "Te", "Te", "Te", "Te", "Te", "Cd", "Cd", "Cd", "Cd", "Cd", "Te", "Te", "Te", "Te", "Te", "Cd", "Cd", "Cd", "Cd", "Cd", "Te", "Te", "Te", "Te", "Te", "Cd", "Cd", "Cd", "Cd", "Cd", "Te", "Te", "Te", "Te", "Te", "Cd", "Cd", "Cd", "Cd", "Cd", "Te", "Te", "Te", "Te", "Te", "K", "Cd", "Cd", "K", "K", "Cd", "Cd", "Te", "K", "Te", "Te", "K", "K", "K", "K", "K", "Te", "Te", "Cd", "Te", "K", "K", "K", "K"], "cartesian_positions_angstrom": [[-0.332, 6.33, -15.51], [-6.577, 2.319, -15.675], [3.958, 10.088, -15.775], [-4.579, 12.04, -16.536], [-0.745, 3.26, -13.444], [0.68, 9.729, -14.585], [0.171, 6.711, -11.984], [-3.155, 8.323, -14.647], [2.691, 1.021, -14.927], [-3.816, 4.952, -12.756], [2.76, 4.215, -12.122], [-2.319, 9.548, -11.391], [2.257, 9.531, -11.5], [-4.59, 11.899, -12.989], [-4.088, 7.318, -11.49], [-2.359, 4.494, -9.61], [-0.023, 9.402, -9.663], [4.288, 4.864, -9.777], [-6.405, 4.588, -10.189], [3.742, 9.408, -9.236], [-0.019, 6.878, -8.35], [0.068, 2.5, -8.244], [-4.668, 11.671, -8.085], [0.036, 11.732, -8.13], [-4.625, 7.022, -8.311], [2.144, 6.95, -6.548], [-2.233, 2.306, -6.528], [-2.27, 7.002, -6.62], [-2.212, 11.584, -6.494], [-6.923, 6.953, -6.571], [2.32, 9.278, -4.92], [-2.32, 4.639, -4.92], [-2.32, 9.278, -4.92], [-6.959, 4.639, -4.92], [-6.959, 9.278, -4.92], [-4.639, 9.278, -3.28], [0.0, 0.0, -3.28], [0.0, 4.639, -3.28], [0.0, 9.278, -3.28], [-4.639, 4.639, -3.28], [-4.639, 11.598, -1.64], [0.0, 2.32, -1.64], [0.0, 6.959, -1.64], [0.0, 11.598, -1.64], [-4.639, 6.959, -1.64], [-2.32, 6.959, 0.0], [-2.32, 11.598, 0.0], [-6.959, 6.959, 0.0], [2.32, 6.959, 0.0], [-2.32, 2.32, 0.0], [-2.32, 9.278, 1.64], [-6.959, 4.639, 1.64], [-6.959, 9.278, 1.64], [2.32, 9.278, 1.64], [-2.32, 4.639, 1.64], [0.0, 4.639, 3.28], [0.0, 9.278, 3.28], [-4.639, 4.639, 3.28], [-4.639, 9.278, 3.28], [0.0, 0.0, 3.28], [0.0, 6.959, 4.92], [0.0, 11.598, 4.92], [-4.639, 6.959, 4.92], [-4.639, 11.598, 4.92], [0.0, 2.32, 4.92], [-6.985, 6.89, 6.546], [2.314, 6.948, 6.588], [-2.316, 2.387, 6.582], [-2.284, 6.778, 6.575], [-2.316, 11.514, 6.515], [2.029, 9.309, 8.113], [-6.946, 4.543, 8.162], [-2.306, 9.218, 8.248], [-2.166, 4.549, 8.412], [2.232, 4.563, 8.362], [-4.602, 6.698, 9.301], [-4.619, 10.448, 9.193], [-0.175, 0.541, 9.42], [-0.213, 11.412, 9.961], [0.265, 7.063, 10.26], [-0.059, 3.248, 10.228], [-7.285, 5.655, 11.583], [-5.006, 12.172, 11.309], [-6.068, 9.001, 12.399], [-0.18, 4.475, 12.81], [-0.367, 9.184, 12.825], [-2.837, 6.929, 13.824], [-2.611, 11.522, 13.599], [1.958, 7.035, 14.449], [-1.917, 1.34, 12.701], [-7.402, 6.91, 15.569], [-4.793, 9.408, 15.641], [-5.085, 4.407, 15.322], [1.523, 9.334, 19.666], [-1.234, 0.517, 15.939], [-1.815, 3.856, 15.937], [-4.189, 6.797, 17.936], [-0.086, 10.237, 16.19], [-3.315, 12.4, 16.983]]}}], "notes_on_the_results": {"notes": ["in cell 1 the two interfaces together are rich in the semiconductor's anions, as the search could choose among a face's endings and add atoms; a real contact with fewer to draw on could have another barrier", "in cell 1 none of the contact's atoms is clear of the semiconductor's, so the Fermi level is the reacted layer's, which needn't be a metal", "in its cell the two crystals have mixed, so the interface isn't abrupt: the barrier there is that of the mixed layer found, and not of the contact's own crystal and face, and the interface energy includes the heat of that reaction, as far as this thin cell and short search let it go", "the search could add or remove atoms at the chemical potentials given, as if from a reservoir, and the interface energy includes what that gained; had the two crystals been their only source, with pure elements left over, the same cells would give −1.62 J/m², or less if those elements reacted in turn", "in cell 1 the thin contact has sheared, changed its structure or lost its order, as most atoms in its middle have left its crystal's sites, and the interface energy includes what that gained", "the calculated gap is 0.2 to 0.4 eV narrower than the measured one"]}, "run_times": ["structure search with the learned potential PET-MAD (99 atoms): 335 s on 16 vCPUs (Intel Xeon).", "r²SCAN relaxation in our DFT code (99 atoms): 1,088 s on 16 vCPUs (Intel Xeon).", "r²SCAN single point in our DFT code (99 atoms): 637 s on 60 vCPUs (AMD EPYC)."]}